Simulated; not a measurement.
{"formula": "Sc0.75V0.25Ni2Sn", "space_group": "Fm-3m", "property": "random alloy", "of": {"alloy": "Sc1-xVxNi2Sn", "x": 0.25}, "method": {"name": "r²SCAN on a special quasirandom cell of 64 atoms, at 0 K and without the entropy of mixing", "program": "The DFT code, and icet 4.0 for the arrangement", "known_error": "We have no test on such alloys, and in our tests on eight alloys of two metals, the mixing energy missed the measured or fitted one by 17 meV per atom on average, and by 48 in Cu–Au."}, "notes": ["The cell holds only 4 V atoms, so it is a rough stand-in for a random alloy.", "The distances are means over each shared site's 8 nearest atoms.", "r²SCAN puts grey tin, the reference for Sn, about 0.1 eV per atom too far below white tin, the metal (against the real difference in Mehl et al., arXiv:2010.07168). So a metal's formation energy can be about 0.1 eV too high for each Sn atom, as our fit to measured intermetallics also finds, with a wide scatter. That changes its energy above the hull only where elemental Sn is a competing phase."], "structure": {"cell": {"a": 6.167}, "sites": [[{"Sc": 0.75, "V": 0.25}, "4a", 0, 0, 0], ["Ni", "8c", 0.25, 0.25, 0.25], ["Sn", "4b", 0.5, 0.5, 0.5]], "relaxed_in": "r²SCAN", "starting_structure": "one between the relaxed ScNi2Sn and Ni2VSn, both begun in the structure of ScNi2Sn, which is a measured one from the Crystallography Open Database"}, "values": {"mixing_energy_meV_per_atom": -13.7, "interaction_parameter_eV_per_shared_site": -0.293, "formation_energy_eV_per_atom": -0.447, "net_spin_moment_μB_per_atom": 0.0, "density_g_per_cm3": 8.0, "volume_Å3_per_atom": 14.66, "volume_above_vegards_law_percent": 0.2, "mean_nearest_neighbour_distances_Å": {"Sc–Ni": 2.74, "V–Ni": 2.5}}, "ground_state": {"method": "r²SCAN", "program": "dft", "energy_above_hull_meV_per_atom": 34}, "notes_on_the_results": {"notes": ["By a learned potential, Ni2VSn would distort in this structure and gain 8 meV per atom. Its energy and volume leave that out, while the alloy's cell was free to distort, so the mixing energy may be too low, and the departure from Vegard's law may be the distortion's.", "Among measured and predicted phases the hull is of Sc3Ni4Sn3 (P3m1), VNi3 (I4/mmm), Ni6Sn5 (C2/c) and VNi2 (Immm), and lies 48 meV per atom below the end members in this structure, from which the mixing energy is taken.", "The mixing energy takes the end members on the cell's own k-points, and would be −13.7 meV per atom with them on their usual meshes. In our tests on small cells of metals, the k-points left errors of up to 4 meV per atom in the mixing energy.", "The cell's spins were started in the antiferromagnetic order that was found for Ni2VSn. No other start was tried, so a lower state may exist, and a real alloy's spins may be disordered. The mixing energy is taken from each end member's own lowest state, which for ScNi2Sn has no moments.", "The cell ended with next to no moment.", "The structure is the supercell's average, in ScNi2Sn's symmetry, and the atoms lie up to 0.35 Å from its sites. A learned potential took the relaxation's first steps, and DFT finished it.", "The formation energy is relative to hcp Sc (ferromagnetic in r²SCAN, unlike the real metal; the moments lower that metal by about 40 meV per Sc atom), bcc V, ferromagnetic fcc Ni and grey Sn."]}, "run_times": {"this_property": ["r²SCAN single point, 10 runs: from 5 s (4 atoms, 5×5×5 k-mesh, spin-polarised) to 11 s (8 atoms, 256 k-points, spin-polarised, light settings) on 4 vCPUs (AMD EPYC), summing to 75 s.", "r²SCAN relaxation, 2 runs (4 atoms): 7 s (9×9×9 k-mesh, 5 steps) and 13 s (15×15×15 k-mesh, 4 steps) on 4 vCPUs (AMD EPYC).", "r²SCAN single point with band energies (4 atoms, 9×9×9 k-mesh, bands at 132 k-points): 6 s on 4 vCPUs (AMD EPYC).", "r²SCAN single point with density of states (4 atoms, 13×13×13 k-mesh): 6 s on 4 vCPUs (AMD EPYC).", "r²SCAN+SOC single point with density of states (4 atoms, 13×13×13 k-mesh): 11 s on 16 vCPUs (Intel Xeon).", "The learned potential PET-OMat, first guess at the structure, which DFT may not use (4 atoms): 7 s on 4 vCPUs (AMD EPYC).", "r²SCAN single point, 7 runs: from 3 s (4 atoms, 6×6×6 k-mesh, spin-polarised) to 19 s (16 atoms, 128 k-points, spin-polarised, light settings) on 4 vCPUs (AMD EPYC), summing to 57 s.", "r²SCAN single point, 7 runs: from 8 s (16 atoms, 128 k-points, spin-polarised, light settings) to 3.3 min (64 atoms, 100 k-points) on 16 vCPUs, summing to 7.3 min.", "r²SCAN relaxation (4 atoms, 9×9×9 k-mesh, spin-polarised, 4 steps): 5 s on 4 vCPUs (AMD EPYC).", "r²SCAN relaxation, 5 runs (spin-polarised): from 6 s (4 atoms, 16×16×16 k-mesh, 4 steps) to 12 min (64 atoms, 48 k-points, 5 steps) on 16 vCPUs, summing to 23 min.", "r²SCAN single point with band energies (16 atoms, 1,024 k-points, bands at 282 k-points, spin-polarised): 98 s on 16 vCPUs (AMD EPYC).", "The learned potential PET-OMat, relaxations of the shaken end members, with the choice of their supercell (64 atoms): 52 s on 4 vCPUs (AMD EPYC).", "icet and the learned potential PET-OMat, search for a special quasirandom structure, and its relaxation to start DFT from (64 atoms): 31 s on 4 vCPUs (AMD EPYC).", "Together these used 8.9 vCPU-hours.", "Of these, the runs added for a random alloy's supercell (methods run: r²SCAN, a learned potential) used 8.9 vCPU-hours.", "A calculation may also rest on runs that weren't added for it.", "Its runs, timed or not, include those on its pure end members."]}}